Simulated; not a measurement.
{"formula": "SmYS2I2", "space_group": "Pmm2", "property": "effective masses", "method": {"name": "r²SCAN+rVV10 without spin–orbit coupling or phonons, as the bare bands' conductivity masses, averaged over each edge's carriers at 300 K", "program": "Our DFT code and BoltzTraP2 26.3.1", "known_error": "We have no test with 4f electrons in the core, and in our tests against HSE06 with spin–orbit coupling, r²SCAN's mean masses were 8% off for the electrons of 12 semiconductors and 13% off for the holes of nine, which were mostly too light."}, "notes": ["The layers lie in the ab plane.", "A carrier's mass is the harmonic mean over directions.", "The distance to the next band is the least at one k-point, among the states within 0.1 eV of the edge.", "Spin–orbit coupling on its heavy atoms can change the masses markedly.", "Real 4f levels, which are left out, can lie within the gap, and then take the place of a band edge.", "Coordinates of k are in the reciprocal axes of the conventional cell.", "The remaining notes are on the crystal's structure and ground state.", "Sm is calculated as trivalent, with its 4f electrons held in the core, so their moment and levels are left out. Its PAW file is pslibrary's, regenerated with an added f projector that was set by agreement with VASP.", "Sm's empty 4f level may really lie below the conduction band, and narrow the gap.", "The gap in r²SCAN+rVV10 is usually too narrow, unless a real 4f level lies inside it.", "With spin–orbit coupling a gap in r²SCAN+rVV10 is usually too narrow, so it needn't be nearer the real one than the gap without.", "The ground state's values with spin–orbit coupling are our DFT code's without it, plus the changes that VASP finds in r²SCAN, since our DFT code can't add it with our PAW files that hold 4f electrons in the core."], "caution": "The crystal's structure or ground state is in some doubt; see the notes after the results.", "structure": {"cell": {"a": 4.227, "b": 5.383, "c": 9.208}, "sites": [["Sm", "1a", 0, 0, 0], ["Y", "1d", 0.5, 0.5, 0.2493], ["S", "1b", 0, 0.5, 0.06], ["S", "1c", 0.5, 0, 0.1986], ["I", "1b", 0, 0.5, 0.4866], ["I", "1c", 0.5, 0, 0.7557]], "relaxed_in": "r²SCAN+rVV10", "starting_structure": "a calculated one from the Open Quantum Materials Database"}, "values": {"electron_mass_mₑ": 1.2, "electron_masses_by_direction_mₑ": {"along a": 0.81, "along b": 1.2, "along c": 2.2}, "electron_mass_within_layers_mₑ": 0.97, "electron_density_of_states_mass_mₑ": 1.7, "effective_density_of_conduction_states_at_300_K_per_cm3": 5.6e+19, "conduction_bottom_at": "Γ", "distance_to_the_next_conduction_band_eV": 0.07, "hole_mass_mₑ": 1.1, "hole_masses_by_direction_mₑ": {"along c": 0.74, "along a": 1.2, "along b": 1.8}, "hole_mass_within_layers_mₑ": 1.4, "hole_density_of_states_mass_mₑ": 1.8, "effective_density_of_valence_states_at_300_K_per_cm3": 6.1e+19, "valence_top_at": "near k = (0, 0.39, 0.5)", "distance_to_the_next_valence_band_eV": 0.04}, "ground_state": {"method": "r²SCAN+rVV10", "program": "our DFT code", "energy_above_hull_meV_per_atom": 18, "magnetic_order_without_4f_moments": "none"}, "notes_on_the_results": {"notes": ["The remaining notes are on the crystal's structure and ground state.", "The ground state's band edges weren't searched for again with spin–orbit coupling, so its gap with that may be too wide."]}, "run_times": {"this_property": ["Our DFT code, r²SCAN+rVV10 single point with band energies, 2 runs (6 atoms, 48 k-points): 11 s (bands at 1 k-point) and 12 s (bands at 56 k-points) on 4 vCPUs (Intel Xeon).", "Our DFT code, r²SCAN+rVV10 single point with band energies, 5 runs (6 atoms, 48 k-points): from 12 s (bands at 274 k-points) to 23 s (bands at 320 k-points) on 16 vCPUs, summing to 86 s.", "BoltzTraP2, band interpolation and Boltzmann transport (6 atoms, 6 bands, 696 irreducible k-points): 26 s on 4 vCPUs (AMD EPYC).", "Together these used 26 vCPU-minutes."]}}